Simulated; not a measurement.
{"formula": "MoIr5", "space_group": "P-62m", "property": "electric field gradients and quadrupole couplings", "method": {"name": "r²SCAN", "program": "dft", "known_error": "These runs use's own PAW data, which differ from the ground state's."}, "notes": ["The gradients are for atoms at rest. Vzz is the tensor's principal value of largest size. A coupling is the size of eQVzz/h, for the isotope's tabulated quadrupole moment Q (Stone, IAEA, INDC(NDS)-0833, 2021). A site's number counts its element's sites in the structure's order.", "Spin–orbit coupling is left out, which can move the gradients at and beside Ir. In our tests it moved some heavy elements' by next to nothing, and Bi's in Bi₂Se₃ by over half."], "caution": "Some of these results are doubtful; see the notes after them.", "values": {"sites": {"Mo": {"Vzz_1e21_V_per_m2": 1.27, "asymmetry": 0.0, "isotope": "95Mo", "quadrupole_coupling_size_MHz": 0.676, "highest_NQR_line_MHz": 0.203}, "Ir1": {"Vzz_1e21_V_per_m2": 7.28, "asymmetry": 0.0, "Vzz_axis": "along c", "isotope": "191Ir", "quadrupole_coupling_size_MHz": 144, "highest_NQR_line_MHz": 71.8}, "Ir2": {"Vzz_1e21_V_per_m2": -5.83, "asymmetry": 0.65, "Vzz_axis": "along c", "isotope": "191Ir", "quadrupole_coupling_size_MHz": 115, "highest_NQR_line_MHz": 61.5}}}, "structure": {"cell": {"a": 4.766, "c": 4.378}, "sites": [["Mo", "1a", 0, 0, 0], ["Ir", "2c", "1/3", "2/3", 0], ["Ir", "3g", 0.3378, 0, 0.5]], "relaxed_in": "r²SCAN", "starting_structure": "a calculated one from the Alexandria database"}, "ground_state": {"method": "r²SCAN", "program": "dft", "energy_above_hull_meV_per_atom": 38, "magnetic_order": "none"}, "notes_on_the_results": {"notes": ["By Löwdin's projections in the DFT code, Ir1's d orbitals hold 7.88 electrons, and dxy + dx²−y² − (dxz + dyz)/2 − dz² is +0.14, with z along the axis of Vzz; Ir2's d orbitals hold 7.85 electrons, and dxy + dx²−y² − (dxz + dyz)/2 − dz² is +0.01, with z along the axis of Vzz. These counts move charge from anions to cations, so they compare only between sites with like neighbours, and to about 0.03 electron. A positive imbalance makes Vzz more positive, but uneven p orbitals, which aren't counted, often outweigh it.", "The gradient at Ir1 and Ir2 is less sure than the known error says.", "At Mo, a coarser mesh of k-points may change the gradient by up to a quarter, or by 0.04 × 10²¹ V/m² where it is small.", "The remaining notes are on the crystal's structure and ground state.", "Another structure of this formula, one from Alexandria in space group Cmmm, lies 21 meV per atom below the crystal."]}, "run_times": {"this_property": ["r²SCAN single point with electric field gradients (6 atoms, 5,491 k-points): 51 s on 4 vCPUs (Intel Xeon).", "r²SCAN single point with electric field gradients on a coarser k-mesh as a check (6 atoms, 2,940 k-points): 36 s on 4 vCPUs (Intel Xeon).", "r²SCAN single point (6 atoms, 11×11×11 k-mesh): 13 s on 4 vCPUs (AMD EPYC).", "Together these used 6.7 vCPU-minutes."]}}